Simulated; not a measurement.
{"formula": "K2BeSe2", "space_group": "Ibam", "property": "effective masses", "method": {"name": "r²SCAN+rVV10 without spin–orbit coupling or phonons, as the bare bands' conductivity masses, averaged over each edge's carriers at 300 K", "program": "The DFT code and BoltzTraP2 26.3.1", "known_error": "In our tests against HSE06 with spin–orbit coupling, r²SCAN's mean masses were 8% off for the electrons of 12 semiconductors and 13% off for the holes of nine, which were mostly too light."}, "notes": ["A carrier's mass is the harmonic mean over directions.", "The distance to the next band is the least at one k-point, among the states within 0.1 eV of the edge.", "Coordinates of k are in the reciprocal axes of the conventional cell.", "The remaining notes are on the crystal's structure and ground state.", "The gap in r²SCAN+rVV10 is typically 20 to 30% too narrow, by our tests."], "structure": {"cell": {"a": 6.723, "b": 12.859, "c": 6.053}, "sites": [["K", "8j", 0.1708, 0.355, 0], ["Be", "4a", 0, 0, 0.25], ["Se", "8j", 0.1755, 0.0976, 0]], "relaxed_in": "r²SCAN+rVV10", "starting_structure": "a calculated one, made by putting other elements into a structure from the Materials Project or the Crystallography Open Database and relaxing it with the learned potential PET-OMat"}, "values": {"electron_mass_mₑ": 0.29, "electron_masses_by_direction_mₑ": {"along a": 0.28, "along b": 0.29, "along c": 0.31}, "electron_density_of_states_mass_mₑ": 0.29, "effective_density_of_conduction_states_at_300_K_per_cm3": 3.8e+18, "conduction_bottom_at": "Γ", "distance_to_the_next_conduction_band_eV": 0.85, "hole_mass_mₑ": 1.9, "hole_masses_by_direction_mₑ": {"along c": 0.86, "along b": 2.9, "along a": 12}, "hole_density_of_states_mass_mₑ": 2.7, "effective_density_of_valence_states_at_300_K_per_cm3": 1.1e+20, "valence_top_at": "zone-boundary point k = (0, 1, 0)", "distance_to_the_next_valence_band_eV": 0.22}, "ground_state": {"method": "r²SCAN+rVV10", "program": "dft", "energy_above_hull_meV_per_atom": 0, "magnetic_order": "none"}, "run_times": {"this_property": ["r²SCAN+rVV10 single point with band energies (10 atoms, 32 k-points, bands at 48 k-points): 19 s on 4 vCPUs (Intel Xeon).", "r²SCAN+rVV10 single point with band energies, 5 runs (10 atoms, 32 k-points): from 5 s (bands at 320 k-points) to 27 s (bands at 258 k-points) on 16 vCPUs, summing to 61 s.", "BoltzTraP2, band interpolation and Boltzmann transport (10 atoms, 5 bands, 622 irreducible k-points): 17 s on 4 vCPUs (Intel Xeon).", "Together these used 19 vCPU-minutes."]}}